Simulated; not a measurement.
{"formula": "BaYCuTe3", "space_group": "Cmcm", "property": "spin–orbit splittings at the band edges", "method": {"name": "r²SCAN with spin–orbit coupling", "program": "dft", "known_error": "In our tests on 11 semiconductors with no atom heavier than tellurium, r²SCAN's split-off energies were typically 5% under the measured ones (in Carrier and Wei, arXiv:cond-mat/0403409), while its gaps are usually too narrow, and its spin splittings have had only one test against measurement (Sakano et al., arXiv:1205.3005)."}, "notes": ["The bands, and so the gap, were made self-consistent with spin–orbit coupling, with no atom moved.", "The crystal has an inversion, which with time reversal keeps every level twofold, so no band's spins are split.", "Coordinates of k are in the reciprocal axes of the conventional cell.", "The remaining notes are on the crystal's structure and ground state.", "r²SCAN+rVV10 puts Cu's and Ag's filled d levels too high, so such a compound's gap is typically 0.6 to 1.1 eV too narrow, and can close.", "With spin–orbit coupling a gap in r²SCAN+rVV10 is usually too narrow, so it needn't be nearer the real one than the gap without."], "structure": {"cell": {"a": 4.41, "b": 14.79, "c": 11.355}, "sites": [["Ba", "4c", 0, 0.2507, 0.25], ["Y", "4a", 0, 0, 0], ["Cu", "4c", 0, 0.5334, 0.25], ["Te", "4c", 0, 0.9306, 0.25], ["Te", "8f", 0, 0.3625, 0.5613]], "relaxed_in": "r²SCAN+rVV10", "starting_structure": "a measured one from the Crystallography Open Database"}, "values": {"r²SCAN_gap_without_the_coupling_eV": 0.78, "r²SCAN_gap_with_the_coupling_eV": 0.59, "valence_top_at": "Γ", "conduction_bottom_at": "zone-boundary point k = (0, 1, 0)", "valence_spin_splitting_meV": 0, "valence_spin_splitting_coefficient_α_eV_Å": 0, "conduction_spin_splitting_meV": 0, "conduction_spin_splitting_coefficient_α_eV_Å": 0}, "ground_state": {"method": "r²SCAN+rVV10", "program": "dft", "energy_above_hull_meV_per_atom": 0, "magnetic_order": "none"}, "notes_on_the_results": {"notes": ["Without the coupling, the valence edge at Γ has three levels within 197 meV. With it, the second pair of levels there lies 119 meV lower than the first, and the third 672 meV lower. The closest fit to one threefold level has a split-off energy of 595 meV. That doesn't count as a value, since without the coupling another level lies 739 meV lower, and the coupling here may be strong enough to mingle the two.", "Without the coupling, the conduction edge isn't a threefold level that lies clear of the other bands, so it gets no split-off energy."]}, "run_times": {"this_property": ["r²SCAN single point, 2 runs (12 atoms): 10 s (24 k-points) and 18 s (120 k-points) on 4 vCPUs (AMD EPYC).", "r²SCAN single point with band energies (12 atoms, 80 k-points, bands at 82 k-points): 15 s on 16 vCPUs (AMD EPYC).", "r²SCAN single point with band energies (12 atoms, 80 k-points, bands at 17 k-points): 11 s on 4 vCPUs (AMD EPYC).", "r²SCAN+SOC single point with band energies (12 atoms, 48 k-points, with a search for the band edges over many further k-points): 33 s on 16 vCPUs (AMD EPYC).", "Together these used 15 vCPU-minutes."]}}